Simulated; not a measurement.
{"material": "amorphous SiO₂/largely crystalline HfO₂ with an oxide layer of 75% Ta and 25% Li", "family": "dipole layers between amorphous silica and largely crystalline hafnia", "design": {"dopant": "Li", "codopant": "Ta", "share": 75}, "added_cations_1e14_per_cm2": {"Li": 1.81, "Ta": 5.44}, "method": "Learned potentials made this structure. NEP89 quenched the two films, and PET-MAD relaxed them, and then, with every mass set to 25 u, melted the middle of the stack at 5000 K, held it at 3200 K for 4.5 ps, cooled it to 1400 K in 9 ps and then to 100 K, and relaxed it. r²SCAN at 500 eV (PAW, Γ point, dipole correction) then relaxed it for up to 12 steps, towards 0.12 eV/Å. Atoms tagged 0 stayed where the potentials put them, and those tagged 2 moved as one body. The undoped stacks' and crystalline oxides' values were calculated beforehand in the DFT code, with the same PAW files. A threshold shift is the vacuum step of a blank, which is the same stack with a layer of HfO₂, less this stack's.", "check_against_measurements": "This method missed its check: for six elements, differences between mean shifts were 0.32 V off, where 0.25 was allowed and predicting no change gives 0.44. That supports a large change's direction, and not its size. The other quantities are unchecked. No measured shift was compared for Li.", "limits": "There is no silicon channel, gate metal or fixed charge, and the layer was put at the interface by hand. The potentials have no explicit long-range electrostatics. PET-MAD's energies favour large dipoles more than r²SCAN's do, so it probably exaggerates differences between layers. The slab's free faces can set its gap. The melt's height is fixed by an assumed volume for each oxide, which the added thickness mostly repeats.", "note": "This is one small glass. Its step scatters from glass to glass by 0.6 to 1.2 V, depending on the layer, so only the mean of many is a prediction. A state's shares are as the DFT code divides it among the atoms, and another division would give other shares.", "zero_of_the_shifts": "The blank only adds HfO₂ to HfO₂, which should shift nothing, yet its vacuum step lies 0.26 ± 0.05 V from that of the stack with no layer, for an unknown cause. So the zero of these shifts is unsure by about that much, and those from the blank were mostly more negative than the measured ones.", "threshold_shift_of_all_cells_V": {"mean": -0.517, "standard_error": 0.08, "cells": 126, "mean_from_the_stack_with_no_layer": -0.257}, "r2SCAN": {"vacuum_step_hafnia_less_silica_eV": -0.903, "slab_gap_eV": 3.695, "highest_filled_state_shares": {"O": 0.95, "Si": 0.0, "Hf": 0.05, "Ta": 0.0, "Li": 0.0}, "lowest_empty_state_shares": {"O": 0.35, "Si": 0.02, "Hf": 0.03, "Ta": 0.6, "Li": 0.0}, "threshold_shift_V": -0.525, "largest_force_left_eV_per_angstrom": 0.109, "dopants": {"Li": {"effective_coordination_number": 3.22, "oxygen_bond_angstrom": 1.998, "share_of_its_oxygens_on_Si": 0.67, "share_of_its_oxygens_on_Hf": 0.33}, "Ta": {"effective_coordination_number": 4.63, "oxygen_bond_angstrom": 1.903, "share_of_its_oxygens_on_Si": 0.35, "share_of_its_oxygens_on_Hf": 0.54}}, "Si_O_Si_bridges": 41, "oxygens_on_one_Si": 14, "O_O_bonds": 0}, "structure_from_the_learned_potentials": {"cell_angstrom": [10.5, 10.5, 29.0], "elements": "O Si Si Si O O O Si O O O Si Si O Si O Si Si Si O Si O O Si O O O Si Si O O O O O Si O O Si O O Si O O O O Si O O Si O O O O Si O Si O O O Si Si O O Si O O O O O O O O O O O O O O O Hf O O O Hf O O O Hf O O Hf O Hf O O O O Hf O O O Hf O O Hf O O Hf Hf Hf O O O Hf O Hf O O O O O Hf Hf Hf Hf O O O Hf Hf O O Hf O O O Hf Hf Hf O Hf O O O O Ta O O O O Ta O Li O Ta Ta Li O O O O O O O Ta Ta O O", "tags": "001111000001101110010001101001100011101001111100110101001111100011011110122121111112121212212111211222211221211221212212121221111222122211212221111111111111111111111111", "positions_angstrom": [[3.377, 3.662, 5.794], [4.443, 4.417, 6.778], [7.247, 6.666, 8.901], [4.152, 1.58, 16.723], [6.046, 4.987, 12.612], [0.595, 5.438, 13.824], [4.053, 10.207, 8.242], [3.452, 9.07, 7.24], [10.32, 10.194, 5.607], [0.429, 7.787, 6.89], [9.6, 4.135, 7.105], [9.968, 9.263, 12.707], [4.822, 0.178, 9.574], [0.727, 4.237, 5.15], [2.542, 4.426, 12.116], [4.397, 1.705, 9.759], [9.646, 7.457, 10.332], [1.226, 7.245, 8.239], [0.24, 4.218, 8.224], [9.445, 4.245, 15.303], [5.361, 7.169, 6.722], [0.87, 9.965, 8.062], [9.397, 2.346, 5.116], [6.841, 4.675, 11.22], [0.656, 1.288, 9.936], [4.699, 8.564, 6.335], [9.016, 10.435, 9.244], [9.644, 3.925, 5.518], [10.428, 0.563, 8.737], [8.467, 7.668, 9.216], [9.633, 5.999, 10.972], [4.219, 6.012, 6.655], [7.773, 5.666, 7.75], [6.551, 6.678, 5.73], [0.697, 1.459, 11.542], [6.01, 3.629, 10.275], [10.065, 3.781, 9.6], [0.819, 9.331, 6.562], [2.262, 3.411, 13.49], [2.749, 7.837, 8.077], [1.814, 3.294, 5.996], [9.236, 8.61, 11.424], [0.244, 0.087, 12.268], [1.577, 9.722, 16.777], [3.428, 5.571, 12.847], [0.396, 6.9, 14.452], [6.019, 4.172, 6.385], [0.948, 5.666, 8.335], [7.77, 0.308, 10.133], [6.441, 0.044, 9.305], [9.992, 1.498, 7.484], [5.107, 7.418, 13.114], [1.41, 1.772, 5.586], [4.486, 3.327, 9.778], [2.364, 9.515, 6.111], [7.235, 5.285, 6.24], [0.08, 6.456, 18.055], [3.484, 3.863, 10.919], [0.567, 7.821, 9.626], [10.01, 4.348, 11.147], [4.919, 5.801, 13.489], [4.112, 3.984, 8.302], [5.928, 7.349, 8.25], [10.37, 1.303, 5.902], [6.846, 6.029, 10.327], [10.29, 2.742, 12.018], [1.483, 3.366, 7.594], [4.642, 9.733, 10.921], [0.357, 8.099, 13.364], [8.313, 4.065, 11.59], [1.145, 4.725, 11.424], [8.346, 4.826, 5.124], [10.213, 1.421, 18.196], [3.357, 5.337, 22.066], [10.356, 0.086, 22.063], [8.566, 1.275, 20.254], [6.856, 7.864, 21.876], [8.538, 0.345, 16.529], [4.198, 8.564, 15.605], [3.255, 7.763, 19.718], [4.993, 6.879, 20.263], [1.644, 1.348, 20.181], [4.857, 2.2, 13.264], [10.357, 3.863, 23.452], [6.922, 9.121, 18.757], [8.605, 2.569, 23.823], [8.638, 3.956, 20.231], [1.607, 1.2, 22.346], [2.754, 6.817, 17.882], [5.106, 7.822, 23.831], [3.357, 3.861, 23.448], [5.126, 2.008, 20.101], [5.108, 1.198, 22.346], [1.418, 3.816, 19.722], [1.639, 6.506, 20.182], [2.264, 1.532, 11.886], [3.355, 2.61, 21.862], [8.316, 0.143, 18.571], [6.327, 4.835, 19.046], [1.61, 5.009, 23.882], [3.357, 0.083, 22.06], [8.607, 6.455, 22.363], [1.606, 2.569, 23.816], [7.585, 1.933, 14.794], [1.674, 5.1, 18.227], [8.607, 10.266, 23.88], [10.358, 5.339, 22.07], [6.817, 6.914, 19.365], [10.356, 9.118, 23.458], [1.259, 0.122, 18.552], [3.095, 1.46, 18.019], [5.107, 2.568, 23.818], [10.349, 2.614, 21.864], [8.81, 2.541, 16.428], [5.107, 5.008, 23.881], [10.42, 7.68, 19.71], [10.348, 7.866, 21.877], [8.604, 7.823, 23.838], [5.522, 6.908, 17.61], [6.855, 2.612, 21.863], [5.278, 0.419, 16.701], [8.606, 1.202, 22.348], [6.948, 3.065, 19.775], [5.109, 6.45, 22.359], [6.858, 3.861, 23.451], [1.63, 9.038, 19.776], [3.318, 10.08, 13.424], [6.166, 10.167, 13.462], [5.602, 8.929, 17.139], [3.357, 9.117, 23.455], [6.859, 5.337, 22.068], [1.608, 10.264, 23.876], [10.133, 2.845, 19.727], [5.106, 10.264, 23.877], [1.604, 7.822, 23.83], [8.609, 5.01, 23.884], [5.472, 4.896, 17.083], [3.273, 2.691, 19.686], [6.857, 9.116, 23.457], [3.628, 4.32, 18.488], [1.607, 6.452, 22.36], [6.858, 0.084, 22.063], [3.354, 7.862, 21.874], [8.656, 6.839, 20.251], [7.561, 2.108, 18.094], [0.778, 3.76, 14.863], [6.956, 8.919, 15.691], [5.08, 5.38, 15.038], [1.729, 7.222, 15.32], [9.891, 4.002, 17.816], [7.592, 10.459, 14.884], [8.921, 9.778, 13.823], [8.403, 2.356, 12.567], [4.952, 2.985, 16.566], [3.246, 1.57, 13.552], [2.676, 8.247, 16.553], [5.952, 3.038, 14.68], [9.63, 6.87, 15.469], [9.893, 9.421, 18.821], [7.435, 4.446, 16.621], [7.825, 0.955, 11.51], [8.014, 6.79, 17.723], [3.119, 1.499, 15.44], [3.805, 9.044, 18.237], [4.797, 9.231, 12.756], [9.101, 5.63, 16.858], [0.101, 2.091, 15.339], [1.673, 4.387, 16.33]]}, "structure_after_r2SCAN": {"cell_angstrom": [10.5, 10.5, 29.0], "elements": "O Si Si Si O O O Si O O O Si Si O Si O Si Si Si O Si O O Si O O O Si Si O O O O O Si O O Si O O Si O O O O Si O O Si O O O O Si O Si O O O Si Si O O Si O O O O O O O O O O O O O O O Hf O O O Hf O O O Hf O O Hf O Hf O O O O Hf O O O Hf O O Hf O O Hf Hf Hf O O O Hf O Hf O O O O O Hf Hf Hf Hf O O O Hf Hf O O Hf O O O Hf Hf Hf O Hf O O O O Ta O O O O Ta O Li O Ta Ta Li O O O O O O O Ta Ta O O", "tags": "001111000001101110010001101001100011101001111100110101001111100011011110122121111112121212212111211222211221211221212212121221111222122211212221111111111111111111111111", "positions_angstrom": [[3.377, 3.662, 5.794], [4.443, 4.417, 6.778], [7.26, 6.687, 8.883], [4.084, 1.821, 16.599], [6.009, 5.056, 12.568], [0.605, 5.6, 13.682], [4.053, 10.207, 8.242], [3.452, 9.07, 7.24], [10.32, 10.194, 5.607], [0.429, 7.787, 6.89], [9.6, 4.135, 7.105], [9.982, 9.388, 12.607], [4.818, 0.226, 9.557], [0.727, 4.237, 5.15], [2.542, 4.577, 12.019], [4.378, 1.747, 9.745], [9.639, 7.518, 10.312], [1.226, 7.245, 8.239], [0.24, 4.218, 8.224], [9.433, 4.442, 15.161], [5.361, 7.169, 6.722], [0.87, 9.965, 8.062], [9.397, 2.346, 5.116], [6.833, 4.726, 11.198], [0.628, 1.384, 9.887], [4.699, 8.564, 6.335], [9.01, 10.452, 9.234], [9.644, 3.925, 5.518], [10.428, 0.563, 8.737], [8.485, 7.689, 9.168], [9.615, 6.084, 11.0], [4.219, 6.012, 6.655], [7.773, 5.666, 7.75], [6.551, 6.678, 5.73], [0.694, 1.594, 11.484], [6.031, 3.661, 10.251], [10.005, 3.843, 9.586], [0.819, 9.331, 6.562], [2.296, 3.603, 13.4], [2.749, 7.837, 8.077], [1.814, 3.294, 5.996], [9.216, 8.709, 11.358], [0.267, 0.205, 12.179], [1.489, 9.962, 16.612], [3.408, 5.777, 12.682], [0.398, 7.058, 14.312], [6.019, 4.172, 6.385], [0.948, 5.666, 8.335], [7.776, 0.413, 10.1], [6.44, 0.144, 9.29], [9.992, 1.498, 7.484], [5.165, 7.55, 12.996], [1.41, 1.772, 5.586], [4.504, 3.363, 9.772], [2.364, 9.515, 6.111], [7.235, 5.285, 6.24], [-0.02, 6.718, 17.882], [3.518, 3.959, 10.884], [0.576, 7.836, 9.621], [9.995, 4.436, 11.123], [4.887, 5.964, 13.355], [4.112, 3.984, 8.302], [5.928, 7.349, 8.25], [10.37, 1.303, 5.902], [6.854, 6.075, 10.311], [10.302, 2.869, 12.01], [1.483, 3.366, 7.594], [4.629, 9.788, 10.891], [0.416, 8.236, 13.205], [8.303, 4.15, 11.593], [1.151, 4.812, 11.298], [8.346, 4.826, 5.124], [10.107, 1.707, 18.009], [3.241, 5.638, 21.888], [10.24, 0.387, 21.884], [8.452, 1.552, 20.075], [6.74, 8.165, 21.697], [8.478, 0.567, 16.394], [4.142, 8.806, 15.4], [3.166, 8.046, 19.542], [4.893, 7.15, 20.084], [1.504, 1.636, 19.994], [4.881, 2.337, 13.179], [10.241, 4.164, 23.273], [6.833, 9.368, 18.579], [8.489, 2.87, 23.645], [8.53, 4.215, 20.054], [1.49, 1.501, 22.167], [2.662, 7.091, 17.733], [4.99, 8.123, 23.653], [3.241, 4.162, 23.27], [5.019, 2.276, 19.931], [4.992, 1.5, 22.167], [1.316, 4.105, 19.563], [1.539, 6.797, 20.01], [2.258, 1.711, 11.792], [3.239, 2.911, 21.684], [8.205, 0.396, 18.415], [6.252, 5.09, 18.861], [1.494, 5.31, 23.704], [3.24, 0.384, 21.881], [8.491, 6.756, 22.184], [1.49, 2.87, 23.638], [7.601, 2.122, 14.605], [1.595, 5.378, 18.073], [8.491, 10.567, 23.701], [10.241, 5.64, 21.892], [6.721, 7.153, 19.186], [10.24, 9.42, 23.28], [1.144, 0.393, 18.371], [3.015, 1.705, 17.878], [4.991, 2.869, 23.639], [10.233, 2.915, 21.686], [8.778, 2.761, 16.295], [4.991, 5.309, 23.703], [10.324, 7.958, 19.532], [10.232, 8.167, 21.698], [8.488, 8.124, 23.659], [5.415, 7.158, 17.433], [6.739, 2.913, 21.685], [5.198, 0.652, 16.564], [8.49, 1.503, 22.17], [6.85, 3.313, 19.596], [4.993, 6.752, 22.181], [6.742, 4.162, 23.272], [1.541, 9.316, 19.582], [3.29, 10.274, 13.332], [6.161, 10.349, 13.346], [5.549, 9.161, 16.952], [3.241, 9.418, 23.276], [6.743, 5.638, 21.889], [1.492, 10.565, 23.698], [10.039, 3.123, 19.558], [4.99, 10.565, 23.699], [1.488, 8.124, 23.651], [8.492, 5.311, 23.705], [5.403, 5.136, 16.913], [3.163, 2.964, 19.519], [6.741, 9.418, 23.279], [3.532, 4.589, 18.349], [1.491, 6.753, 22.181], [6.742, 0.385, 21.884], [3.238, 8.163, 21.696], [8.557, 7.128, 20.065], [7.465, 2.354, 17.915], [0.76, 3.93, 14.741], [6.929, 9.13, 15.538], [4.98, 5.582, 14.911], [1.69, 7.402, 15.223], [9.787, 4.268, 17.667], [7.607, 10.648, 14.725], [8.96, 9.891, 13.743], [8.392, 2.486, 12.599], [4.88, 3.22, 16.461], [3.253, 1.747, 13.448], [2.623, 8.515, 16.397], [5.982, 3.254, 14.527], [9.588, 7.062, 15.268], [9.798, 9.71, 18.678], [7.364, 4.675, 16.413], [7.888, 1.093, 11.457], [7.905, 7.024, 17.52], [3.043, 1.738, 15.326], [3.738, 9.289, 18.04], [4.775, 9.366, 12.744], [9.014, 5.867, 16.678], [0.061, 2.271, 15.213], [1.626, 4.57, 16.215]]}, "run_times": ["melt and quench of 2 cells with the learned potential PET-MAD, 64 runs (168 atoms): 2,199 to 11,601 s each on 4 vCPUs (AMD EPYC, Intel Xeon).", "r²SCAN relaxation, 127 runs (168 atoms): 124 to 690 s each on 16 vCPUs (AMD EPYC, Intel Xeon).", "HSE06 single point, 4 runs (168 atoms): 436 to 1,161 s each on 16 vCPUs (AMD EPYC, Intel Xeon)."]}